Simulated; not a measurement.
{"material": "amorphous SiO₂/largely crystalline HfO₂ with an oxide layer of 50% Cs and 50% Sc", "family": "dipole layers between amorphous silica and largely crystalline hafnia", "design": {"dopant": "Cs", "codopant": "Sc", "share": 50}, "added_cations_1e14_per_cm2": {"Cs": 3.63, "Sc": 3.63}, "method": "Learned potentials made this structure. NEP89 quenched the two films, and PET-MAD relaxed them, and then, with every mass set to 25 u, melted the middle of the stack at 5000 K, held it at 3200 K for 4.5 ps, cooled it to 1400 K in 9 ps and then to 100 K, and relaxed it. r²SCAN at 500 eV (PAW, Γ point, dipole correction) then relaxed it for up to 12 steps, towards 0.12 eV/Å. Atoms tagged 0 stayed where the potentials put them, and those tagged 2 moved as one body. The undoped stacks' and crystalline oxides' values were calculated beforehand in the DFT code, with the same PAW files. A threshold shift is the vacuum step of a blank, which is the same stack with a layer of HfO₂, less this stack's.", "check_against_measurements": "This method missed its check: for six elements, differences between mean shifts were 0.32 V off, where 0.25 was allowed and predicting no change gives 0.44. That supports a large change's direction, and not its size. The other quantities are unchecked. No measured shift was compared for Cs. Measured with Sc alone, in other stacks: −0.05 V for a whole film of its oxide, with fixed charge taken out (Adachi et al., ECS Transactions 11(4), 157, 2007).", "limits": "There is no silicon channel, gate metal or fixed charge, and the layer was put at the interface by hand. The potentials have no explicit long-range electrostatics. PET-MAD's energies favour large dipoles more than r²SCAN's do, so it probably exaggerates differences between layers. The slab's free faces can set its gap. The melt's height is fixed by an assumed volume for each oxide, which the added thickness mostly repeats.", "note": "This is one small glass. Its step scatters from glass to glass by 0.6 to 1.2 V, depending on the layer, so only the mean of many is a prediction. A state's shares are as the DFT code divides it among the atoms, and another division would give other shares.", "zero_of_the_shifts": "The blank only adds HfO₂ to HfO₂, which should shift nothing, yet its vacuum step lies 0.26 ± 0.05 V from that of the stack with no layer, for an unknown cause. So the zero of these shifts is unsure by about that much, and those from the blank were mostly more negative than the measured ones.", "threshold_shift_of_all_cells_V": {"mean": -1.004, "standard_error": 0.094, "cells": 127, "mean_from_the_stack_with_no_layer": -0.738}, "r2SCAN": {"vacuum_step_hafnia_less_silica_eV": 1.649, "slab_gap_eV": 3.071, "highest_filled_state_shares": {"O": 0.95, "Si": 0.0, "Hf": 0.05, "Cs": 0.0, "Sc": 0.0}, "lowest_empty_state_shares": {"O": 0.69, "Si": 0.3, "Hf": 0.0, "Cs": 0.01, "Sc": 0.0}, "threshold_shift_V": -2.103, "largest_force_left_eV_per_angstrom": 0.062, "dopants": {"Cs": {"effective_coordination_number": 7.34, "oxygen_bond_angstrom": 3.129, "share_of_its_oxygens_on_Si": 0.52, "share_of_its_oxygens_on_Hf": 0.52}, "Sc": {"effective_coordination_number": 4.8, "oxygen_bond_angstrom": 2.058, "share_of_its_oxygens_on_Si": 0.21, "share_of_its_oxygens_on_Hf": 0.84}}, "Si_O_Si_bridges": 45, "oxygens_on_one_Si": 6, "O_O_bonds": 0}, "structure_from_the_learned_potentials": {"cell_angstrom": [10.5, 10.5, 30.0], "elements": "O O Si Si Si O O O Si O O Si O O Si O Si O Si Si O O O O O Si O Si O O O O Si O Si Si O O Si O O O O Si O O O O O O Si O O Si O O O O O O Si O Si O Si Si O O O Si Si O O O O O O O Hf O O Hf O Hf O Hf Hf O Hf O Hf Hf O O Hf O O O Hf O O O O O O Hf O O Hf O O Hf O O Hf O Hf O Hf O Hf Hf Hf O Hf O Hf O O O Hf O O O O O O O O O Hf O O Hf Cs Sc Sc Sc O Cs Cs Cs O O O O O O Sc O", "tags": "1110001110011001101110100001111000000010001001111010111100111110101110002211112111212211122112112221222112211121111121111221221112121211221111121111111111111111", "positions_angstrom": [[2.525, 9.377, 12.97], [9.706, 0.721, 10.661], [0.659, 6.196, 11.282], [5.177, 0.056, 6.998], [10.236, 8.836, 7.384], [8.065, 0.122, 8.697], [3.217, 3.452, 12.264], [4.659, 9.726, 11.214], [6.813, 1.264, 12.433], [1.141, 4.42, 7.777], [4.697, 5.555, 5.817], [1.721, 3.281, 11.641], [7.471, 2.073, 17.669], [2.021, 5.082, 5.412], [1.091, 3.98, 6.211], [4.549, 7.567, 12.578], [6.291, 9.596, 14.454], [6.965, 6.523, 6.961], [9.071, 10.002, 9.804], [4.795, 4.835, 9.58], [1.222, 6.286, 9.72], [5.476, 10.496, 8.561], [7.918, 6.787, 9.317], [4.266, 1.364, 6.599], [8.49, 2.088, 6.968], [3.159, 6.142, 5.943], [2.283, 10.496, 5.627], [5.181, 0.34, 10.139], [0.845, 4.616, 11.694], [1.728, 2.731, 10.107], [5.048, 6.24, 10.339], [9.384, 10.019, 6.588], [2.674, 8.983, 6.141], [4.204, 9.258, 6.718], [2.622, 1.268, 6.611], [8.585, 3.684, 6.624], [8.774, 4.814, 7.805], [2.877, 6.382, 7.53], [2.402, 1.308, 9.724], [6.706, 0.15, 6.392], [2.934, 7.616, 5.259], [1.292, 8.655, 6.972], [1.705, 0.227, 10.71], [8.154, 0.487, 7.119], [1.854, 2.555, 6.032], [8.393, 8.904, 10.792], [3.22, 4.65, 9.384], [6.946, 0.144, 15.542], [5.337, 3.681, 10.59], [9.471, 7.399, 7.191], [4.836, 3.577, 12.147], [7.084, 4.106, 6.033], [7.055, 6.876, 11.838], [0.488, 0.665, 11.711], [6.514, 1.008, 10.829], [4.729, 9.726, 14.038], [10.009, 3.853, 5.778], [5.543, 4.683, 8.181], [4.819, 9.469, 17.502], [9.539, 6.433, 11.227], [8.241, 7.291, 10.82], [5.291, 5.051, 12.732], [4.044, 9.139, 12.647], [2.164, 1.002, 8.171], [5.486, 6.47, 11.891], [2.068, 5.464, 8.593], [0.858, 2.118, 12.384], [3.971, 1.419, 10.055], [5.589, 2.324, 12.851], [8.352, 6.4, 7.823], [6.032, 5.204, 6.707], [10.206, 9.215, 8.964], [9.4, 3.313, 23.096], [1.894, 10.173, 22.478], [9.87, 1.689, 21.068], [4.676, 3.679, 19.902], [5.36, 9.2, 20.148], [9.841, 4.993, 21.114], [3.337, 8.574, 22.926], [9.933, 3.499, 19.012], [4.71, 6.74, 19.255], [8.64, 9.029, 19.516], [9.979, 8.657, 24.741], [5.78, 3.641, 21.666], [1.925, 1.578, 24.402], [3.106, 1.537, 22.74], [6.443, 0.18, 17.669], [5.04, 5.663, 21.854], [6.197, 3.572, 18.346], [4.154, 3.355, 22.892], [8.711, 1.394, 22.892], [0.704, 0.048, 20.695], [10.032, 1.41, 15.461], [6.835, 4.729, 23.637], [5.999, 10.405, 21.771], [6.954, 10.249, 13.072], [9.791, 7.007, 22.855], [7.237, 7.72, 24.668], [5.962, 6.593, 23.716], [10.032, 0.12, 18.988], [9.905, 10.148, 22.601], [1.53, 3.529, 22.603], [2.006, 8.625, 24.556], [6.922, 1.983, 22.1], [4.985, 1.643, 18.086], [0.651, 6.9, 24.316], [1.748, 6.789, 22.617], [1.985, 1.769, 20.984], [3.729, 8.722, 19.034], [2.234, 5.165, 20.643], [1.917, 5.004, 24.625], [3.531, 1.802, 19.448], [2.539, 10.451, 19.257], [9.528, 8.996, 14.834], [9.039, 0.386, 14.336], [4.63, 1.394, 21.098], [8.744, 5.217, 22.857], [7.654, 8.996, 21.261], [0.844, 3.564, 20.526], [2.285, 7.324, 18.619], [3.328, 5.146, 18.695], [3.048, 5.15, 22.917], [0.537, 3.362, 24.297], [2.929, 8.269, 20.987], [8.407, 8.516, 23.262], [9.921, 1.396, 24.584], [0.946, 6.767, 17.076], [7.215, 4.13, 20.225], [7.756, 7.085, 19.536], [7.404, 10.31, 23.26], [8.799, 5.289, 19.219], [9.941, 5.187, 24.637], [9.622, 6.524, 16.284], [5.421, 8.365, 22.479], [7.422, 6.728, 22.226], [2.116, 5.238, 17.058], [3.967, 6.74, 23.978], [4.332, 10.497, 23.164], [10.42, 6.455, 18.898], [7.403, 0.301, 19.544], [6.063, 7.303, 20.679], [2.239, 3.26, 18.937], [4.726, 4.484, 17.428], [0.713, 10.246, 24.19], [8.792, 3.954, 15.258], [1.212, 7.042, 20.529], [8.906, 1.742, 19.11], [0.94, 8.49, 13.853], [7.585, 4.848, 17.713], [2.366, 0.725, 15.97], [4.363, 6.527, 15.451], [8.613, 3.486, 10.456], [0.007, 10.253, 12.923], [10.483, 8.658, 20.475], [1.626, 7.971, 15.623], [7.901, 9.093, 17.611], [8.202, 1.873, 12.939], [1.208, 7.101, 12.434], [8.36, 7.957, 16.011], [6.736, 8.106, 14.797]]}, "structure_after_r2SCAN": {"cell_angstrom": [10.5, 10.5, 30.0], "elements": "O O Si Si Si O O O Si O O Si O O Si O Si O Si Si O O O O O Si O Si O O O O Si O Si Si O O Si O O O O Si O O O O O O Si O O Si O O O O O O Si O Si O Si Si O O O Si Si O O O O O O O Hf O O Hf O Hf O Hf Hf O Hf O Hf Hf O O Hf O O O Hf O O O O O O Hf O O Hf O O Hf O O Hf O Hf O Hf O Hf Hf Hf O Hf O Hf O O O Hf O O O O O O O O O Hf O O Hf Cs Sc Sc Sc O Cs Cs Cs O O O O O O Sc O", "tags": "1110001110011001101110100001111000000010001001111010111100111110101110002211112111212211122112112221222112211121111121111221221112121211221111121111111111111111", "positions_angstrom": [[2.614, 9.472, 12.949], [9.728, 0.75, 10.614], [0.709, 6.227, 11.282], [5.177, 0.056, 6.998], [10.236, 8.836, 7.384], [8.065, 0.122, 8.697], [3.244, 3.419, 12.265], [4.727, 9.736, 11.205], [6.868, 1.256, 12.402], [1.141, 4.42, 7.777], [4.697, 5.555, 5.817], [1.748, 3.287, 11.637], [7.747, 1.986, 17.507], [2.021, 5.082, 5.412], [1.091, 3.98, 6.211], [4.57, 7.568, 12.544], [6.445, 9.555, 14.37], [6.965, 6.523, 6.961], [9.077, 10.015, 9.806], [4.8, 4.831, 9.586], [1.216, 6.293, 9.695], [5.476, 10.496, 8.561], [7.959, 6.776, 9.323], [4.266, 1.364, 6.599], [8.49, 2.088, 6.968], [3.159, 6.142, 5.943], [2.283, 10.496, 5.627], [5.214, 0.36, 10.142], [0.896, 4.642, 11.684], [1.76, 2.75, 10.094], [5.065, 6.241, 10.321], [9.384, 10.019, 6.588], [2.674, 8.983, 6.141], [4.204, 9.258, 6.718], [2.622, 1.268, 6.611], [8.585, 3.684, 6.624], [8.774, 4.814, 7.805], [2.877, 6.382, 7.53], [2.423, 1.32, 9.724], [6.706, 0.15, 6.392], [2.934, 7.616, 5.259], [1.292, 8.655, 6.972], [1.72, 0.232, 10.682], [8.154, 0.487, 7.119], [1.854, 2.555, 6.032], [8.399, 8.911, 10.779], [3.226, 4.657, 9.372], [7.138, 0.111, 15.422], [5.335, 3.667, 10.576], [9.471, 7.399, 7.191], [4.865, 3.56, 12.145], [7.084, 4.106, 6.033], [7.082, 6.845, 11.814], [0.505, 0.668, 11.682], [6.551, 1.054, 10.786], [4.861, 9.672, 14.037], [10.009, 3.853, 5.778], [5.543, 4.683, 8.181], [5.092, 9.378, 17.302], [9.587, 6.473, 11.252], [8.274, 7.298, 10.827], [5.314, 5.044, 12.703], [4.121, 9.156, 12.654], [2.164, 1.002, 8.171], [5.505, 6.466, 11.877], [2.068, 5.464, 8.593], [0.864, 2.127, 12.352], [3.993, 1.424, 10.036], [5.631, 2.306, 12.827], [8.352, 6.4, 7.823], [6.032, 5.204, 6.707], [10.206, 9.215, 8.964], [9.718, 3.248, 22.91], [2.212, 10.108, 22.292], [10.21, 1.644, 20.871], [4.962, 3.61, 19.715], [5.68, 9.139, 19.936], [10.157, 4.943, 20.911], [3.655, 8.509, 22.74], [10.226, 3.441, 18.815], [5.0, 6.668, 19.065], [8.962, 8.926, 19.363], [10.297, 8.592, 24.555], [6.084, 3.564, 21.487], [2.243, 1.513, 24.217], [3.424, 1.472, 22.554], [6.702, 0.099, 17.585], [5.351, 5.597, 21.663], [6.481, 3.511, 18.158], [4.472, 3.29, 22.706], [9.029, 1.329, 22.706], [1.031, -0.018, 20.513], [10.206, 1.415, 15.355], [7.153, 4.664, 23.451], [6.32, 10.337, 21.596], [7.001, 10.223, 12.953], [10.109, 6.942, 22.669], [7.555, 7.655, 24.482], [6.28, 6.528, 23.53], [10.337, 0.053, 18.812], [10.223, 10.083, 22.415], [1.848, 3.464, 22.417], [2.324, 8.56, 24.37], [7.249, 1.928, 21.904], [5.263, 1.57, 17.914], [0.969, 6.835, 24.13], [2.066, 6.724, 22.432], [2.304, 1.71, 20.806], [4.026, 8.634, 18.859], [2.52, 5.094, 20.431], [2.235, 4.939, 24.44], [3.828, 1.731, 19.289], [2.843, 10.373, 19.094], [9.724, 9.026, 14.83], [9.134, 0.379, 14.339], [4.954, 1.336, 20.922], [9.062, 5.152, 22.671], [7.97, 8.917, 21.078], [1.135, 3.48, 20.347], [2.577, 7.229, 18.447], [3.6, 5.063, 18.512], [3.366, 5.085, 22.731], [0.855, 3.297, 24.111], [3.242, 8.195, 20.798], [8.725, 8.451, 23.077], [10.239, 1.332, 24.398], [1.213, 6.705, 16.921], [7.508, 4.07, 20.016], [8.036, 7.008, 19.353], [7.722, 10.245, 23.074], [9.081, 5.212, 19.036], [10.259, 5.122, 24.451], [9.945, 6.487, 15.978], [5.739, 8.3, 22.293], [7.734, 6.664, 22.037], [2.356, 5.164, 16.875], [4.285, 6.675, 23.792], [4.65, 10.432, 22.978], [10.637, 6.474, 18.678], [7.715, 0.232, 19.402], [6.354, 7.225, 20.503], [2.531, 3.17, 18.743], [5.003, 4.407, 17.236], [1.031, 10.182, 24.004], [9.093, 3.986, 15.049], [1.52, 6.975, 20.369], [9.203, 1.67, 18.939], [1.065, 8.516, 13.864], [7.876, 4.79, 17.505], [2.53, 0.803, 15.948], [4.624, 6.6, 15.462], [8.647, 3.54, 10.527], [0.023, 10.217, 12.842], [10.806, 8.595, 20.308], [1.896, 8.007, 15.542], [8.179, 9.024, 17.461], [8.258, 1.861, 12.9], [1.315, 7.141, 12.387], [8.58, 7.853, 15.899], [6.969, 8.078, 14.636]]}, "run_times": ["melt and quench of 2 cells with the learned potential PET-MAD, 64 runs (160 atoms): 2,066 to 4,854 s each on 4 vCPUs (AMD EPYC, Intel Xeon).", "r²SCAN relaxation, 127 runs (160 atoms): 124 to 1,353 s each on 16 vCPUs (AMD EPYC, Intel Xeon).", "HSE06 single point, 4 runs (160 atoms): 469 to 1,361 s each on 16 vCPUs (AMD EPYC, Intel Xeon)."]}